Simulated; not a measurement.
{"material": "amorphous Al₉₀Mg₁₀ oxynitride with 50% N", "nominal_atomic_percent": {"Al": 41.67, "Mg": 4.63, "N": 26.85, "O": 26.85}, "how_its_cells_were_made": "The learned potential PET-MAD-S 1.6 cooled 6 melts of about 99 atoms (starting temperature 3100 to 3700 K) at 69 to 82 K/ps, with its pressure corrected to DFT's, to 45% of their starting temperature, and then to 300 K in a few ps. VASP, in r²SCAN+rVV10 without spin, then relaxed each glass's atoms and volume at 0 K. Springs kept the hot anions from pairing. So fast a quench leaves more disorder than a real glass has, and the composition may really crystallise or unmix.", "cell": "Number 3 of 6. One cell's values scatter about the glass's.", "atoms_in_the_cell": {"Al": 41, "Mg": 5, "N": 27, "O": 26}, "structure": {"method": "A learned potential's quench, last relaxed in r²SCAN+rVV10 by our DFT code.", "cubic_cell_side_angstrom": 10.309, "positions_angstrom": {"Al": [[9.47, 1.77, 5.32], [0.3, 6.03, 6.59], [9.82, 5.43, 9.5], [9.52, 3.83, 2.55], [6.34, 1.8, 5.73], [2.12, 0.81, 4.54], [8.41, 10.25, 0.51], [6.72, 5.3, 9.27], [1.59, 5.31, 1.47], [8.68, 0.82, 8.01], [4.2, 6.42, 2.95], [5.49, 0.38, 1.15], [3.48, 9.44, 9.47], [7.1, 9.65, 6.13], [10.29, 2.49, 9.07], [6.06, 9.87, 8.68], [5.0, 3.51, 1.18], [4.08, 10.18, 6.7], [9.06, 4.95, 4.72], [6.76, 7.23, 4.25], [5.34, 3.43, 8.17], [6.06, 7.91, 0.67], [0.33, 7.89, 1.17], [8.48, 3.66, 7.46], [0.93, 6.9, 4.04], [9.81, 9.05, 5.57], [8.39, 8.71, 3.05], [6.9, 5.17, 6.37], [3.37, 7.22, 0.36], [10.19, 8.5, 8.55], [1.0, 10.22, 0.14], [2.22, 7.76, 6.99], [7.56, 2.92, 0.08], [5.53, 4.26, 4.09], [4.84, 9.47, 4.06], [2.38, 4.76, 8.84], [2.05, 2.34, 2.03], [5.08, 7.48, 7.75], [10.29, 10.28, 2.93], [3.8, 4.99, 6.82], [2.77, 9.78, 1.9]], "Mg": [[7.1, 1.37, 3.1], [7.32, 5.53, 2.03], [2.25, 4.36, 4.3], [1.09, 0.44, 7.32], [3.37, 1.86, 9.48]], "N": [[8.01, 8.51, 4.91], [6.89, 5.45, 4.59], [8.57, 0.11, 2.34], [2.31, 5.96, 7.4], [3.55, 3.56, 8.06], [8.78, 5.2, 6.54], [10.28, 8.29, 2.94], [5.89, 3.74, 9.86], [2.34, 6.16, 2.92], [8.38, 4.35, 9.19], [3.78, 0.25, 0.64], [9.82, 9.11, 10.27], [0.59, 5.27, 4.93], [6.67, 3.27, 6.89], [5.59, 5.69, 7.61], [0.28, 0.4, 4.73], [5.17, 4.88, 2.41], [8.76, 1.53, 9.78], [5.44, 0.09, 5.54], [9.69, 2.23, 7.22], [9.53, 9.67, 7.33], [4.4, 0.34, 8.4], [4.54, 7.9, 9.44], [1.26, 0.68, 1.82], [2.06, 8.54, 0.68], [6.68, 9.63, 0.11], [0.83, 7.79, 5.78]], "O": [[2.62, 0.67, 6.19], [7.16, 7.57, 2.47], [4.06, 4.67, 5.12], [3.85, 8.33, 6.69], [2.37, 2.39, 3.78], [3.3, 2.96, 0.96], [6.97, 6.48, 0.17], [6.15, 2.01, 1.32], [0.86, 3.71, 1.88], [3.11, 9.83, 3.66], [5.98, 2.6, 4.21], [2.72, 5.59, 0.09], [4.55, 7.55, 1.63], [5.01, 7.64, 4.18], [10.13, 6.74, 8.34], [1.31, 1.24, 9.24], [9.24, 3.11, 4.17], [9.11, 5.47, 3.0], [1.75, 8.97, 8.31], [5.76, 10.13, 2.77], [0.16, 6.16, 0.7], [7.03, 0.61, 7.61], [0.76, 4.09, 9.25], [7.88, 1.0, 5.26], [8.14, 3.6, 1.57], [6.46, 8.53, 7.49]]}}, "density": {"method": "The volume that VASP's r²SCAN+rVV10 gave after the learned potential's quench.", "known_error": "It was 4% from the measured density (root mean square) in 45 oxide glasses and dense films.", "g_per_cm3": 3.06}, "thermal_conductivity": {"method": "Calculated by the harmonic theory of Allen and Feldman, in r²SCAN+rVV10 without spin, by our plane-wave PAW DFT code. That relaxed the cell's atoms again at its volume, to 0.003 eV/Å, and found its force constants by perturbation theory, at 500 eV and Γ. They were interpolated to 4×4×4 wavevectors, with the long-ranged forces of the Born charges. A mode's diffusivity sums its couplings to the others by the heat flux, and we gave that sum's delta function a Gaussian's standard deviation of 1.6 meV, which is four spacings of the lower half of the modes. The modes have Bose–Einstein statistics, and the structure is frozen at every temperature. Anharmonicity, the long free paths of sound waves, any electrons' heat and a film's interfaces are left out.", "known_error": "It usually reads low, and it failed its check on films. For about 55 bulk oxide glasses at room temperature, it gave a median 0.8 of the measured value, and 0.65 to 1.1 for eight in ten. About a quarter of those were measured as diffusivities, which we multiplied by our own heat capacities. For 19 oxide and nitride films the median was 0.8 too, but that range was 0.5 to 1.6, and it predicted the changes between one laboratory's films no better than assuming none. In–Zn and In–Ga–Zn oxides read 0.45 to 0.75, and no oxide of Hf or Zr could be checked. Other temperatures are nearly unchecked, and the cold values can be much lower still, as Si₃N₄'s was at 100 K.", "cautions": ["Some of these results are doubtful; see the notes after them."], "at_300_k_w_per_m_k": 1.48, "along_x_y_and_z_at_300_k_w_per_m_k": [1.38, 1.47, 1.58], "by_temperature_w_per_m_k": {"100 K": 0.556, "150 K": 0.892, "200 K": 1.15, "250 K": 1.34, "300 K": 1.48, "400 K": 1.65, "500 K": 1.75, "600 K": 1.82}, "notes_on_the_results": {"cautions": ["In this cell, the Bragg reflections are near or over our limit for a glass, so there may be some crystalline order.", "In this cell, halving or doubling the Gaussian changes the value at 100 K by 16%."]}}, "dielectric_response": {"method": "Perturbation theory in r²SCAN+rVV10 by our DFT code, on a shifted 2×2×2 mesh, with the ions' part from the harmonic modes at Γ. One soft mode can dominate that part in a cell.", "known_error": "These weren't themselves checked against measurements. In 356 oxide cells both constants were a median 2% above those of a method in VASP, whose static constant erred by about 25% against measured oxides. That one was 1.6 to 1.8 times too high for five of nine films with much La or Zr, and only 0.4 to 0.6 of the four highest measured constants, those of Nb₂O₅, SrTa₂O₆, LaLuO₃ and a bismuth borate.", "electronic_dielectric_constant": 3.59, "static_dielectric_constant": 10.6, "mean_born_charges_e": {"Al": 2.6, "Mg": 2.12, "N": -2.36, "O": -2.05}}, "run_times": ["r²SCAN+rVV10 relaxation, perturbation theory with a field and Allen–Feldman sums in our DFT code (99 atoms): 341 s on 16 vCPUs (AMD EPYC)."]}